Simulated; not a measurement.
{"formula": "Ti2Bi3Sb", "space_group": "Fmm2", "property": "Mössbauer parameters", "of": {"nucleus": "121Sb"}, "method": {"name": "r²SCAN", "program": "dft", "known_error": "In our tests its isomer shifts missed 16 measured ones by 0.5 mm/s on average, and its quadrupole couplings missed 83 measured ones of various elements, three of them Sb's, by 10% in the median."}, "notes": ["The parameters are for atoms at rest. Velocities are for the γ ray of 37.13 keV. The coupling is eQVzz, for the ground level's tabulated quadrupole moment Q of −543 mb (Stone, IAEA, INDC(NDS)-0833, 2021).", "The hyperfine field rests on the calculated magnetic order, leaves out its orbital and dipolar parts, and isn't given as a value. At Sb in Pd₂MnSb it was 15% too large (Phys. Rev. C 13, OSTI 7362589).", "The isomer shift is against InSb, from the density at the nucleus by a straight line that is fitted to the measured shifts of 16 sites. In our tests that line put InSb itself at +0.47 mm/s, and not at zero. How well it ranks similar crystals hasn't been tested.", "Spin–orbit coupling is left out, which can move the gradients at and beside Bi and Sb. In our tests it moved some heavy elements' by next to nothing, and Bi's in Bi₂Se₃ by over half.", "The gradients are those of the magnetic state, whose order, uneven filling of the orbitals or slight distortion can give a site a gradient or an asymmetry that the structure's symmetry forbids."], "caution": "The crystal's structure or ground state is in some doubt; see the notes after the results.", "values": {"sites": {"Sb": {"isomer_shift_mm_per_s": -0.62, "quadrupole_coupling_mm_per_s": 7.53, "Vzz_1e21_V_per_m2": -17.2, "asymmetry": 0.7, "Vzz_axis": "along b", "contact_hyperfine_field_T": null}}}, "structure": {"cell": {"a": 5.889, "b": 9.772, "c": 9.893}, "sites": [["Ti", "8b", 0.25, 0.25, 0], ["Bi", "4a", 0, 0, 0.0991], ["Bi", "8c", 0, 0.157, 0.7506], ["Sb", "4a", 0, 0, 0.4092]], "relaxed_in": "r²SCAN", "starting_structure": "a calculated one from the Open Quantum Materials Database"}, "ground_state": {"method": "r²SCAN", "program": "dft", "energy_above_hull_meV_per_atom": 59, "magnetic_order": "antiferromagnetic"}, "notes_on_the_results": {"notes": ["At Sb the calculation gives a contact hyperfine field of zero.", "By Löwdin's projections, Sb's valence shell holds 1.72 s and 3.51 p electrons, of which the p orbital along the axis of Vzz holds 1.30 electrons, and the two across it 1.11 each on average. These counts move charge from anions to cations, so they compare only between sites with like neighbours, and to about 0.03 electron. In our tests an imbalance of under 0.2 electron followed the gradient poorly. In a few test crystals an s electron was worth about −19 mm/s of shift, and a p electron +1.", "The remaining notes are on the crystal's structure and ground state.", "Only some starts reach its moments, and DFT often gives such a metal moments that the real one lacks, so this one's may not be real."]}, "run_times": {"this_property": ["r²SCAN single point with electric field gradients, 2 runs (12 atoms, spin-polarised): 3.5 min (300 k-points) and 3.6 min (700 k-points) on 16 vCPUs (Intel Xeon).", "r²SCAN single point (12 atoms, 336 k-points, spin-polarised): 5.2 min on 16 vCPUs (Intel Xeon).", "Together these used 3.3 vCPU-hours."]}}